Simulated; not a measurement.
{"material": "amorphous SiO₂/largely crystalline HfO₂ with an oxide layer of 50% Mo and 50% Ti", "family": "dipole layers between amorphous silica and largely crystalline hafnia", "design": {"dopant": "Mo", "codopant": "Ti", "share": 50}, "added_cations_1e14_per_cm2": {"Mo": 3.63, "Ti": 3.63}, "method": "Learned potentials made this structure. NEP89 quenched the two films, and PET-MAD relaxed them, and then, with every mass set to 25 u, melted the middle of the stack at 5000 K, held it at 3200 K for 4.5 ps, cooled it to 1400 K in 9 ps and then to 100 K, and relaxed it. r²SCAN at 500 eV (PAW, Γ point, dipole correction) then relaxed it for up to 12 steps, towards 0.12 eV/Å. Atoms tagged 0 stayed where the potentials put them, and those tagged 2 moved as one body. The undoped stacks' and crystalline oxides' values were calculated beforehand in the DFT code, with the same PAW files. A threshold shift is the vacuum step of a blank, which is the same stack with a layer of HfO₂, less this stack's.", "check_against_measurements": "This method missed its check: for six elements, differences between mean shifts were 0.32 V off, where 0.25 was allowed and predicting no change gives 0.44. That supports a large change's direction, and not its size. The other quantities are unchecked. No measured shift was compared for Mo. Measured with Ti alone, in other stacks: about +0.25 V for 1 nm of its oxide (Maeng et al., Applied Physics Letters 96, 082905, 2010).", "limits": "There is no silicon channel, gate metal or fixed charge, and the layer was put at the interface by hand. The potentials have no explicit long-range electrostatics. PET-MAD's energies favour large dipoles more than r²SCAN's do, so it probably exaggerates differences between layers. The slab's free faces can set its gap. The melt's height is fixed by an assumed volume for each oxide, which the added thickness mostly repeats.", "note": "This is one small glass. Its step scatters from glass to glass by 0.6 to 1.2 V, depending on the layer, so only the mean of many is a prediction. A state's shares are as the DFT code divides it among the atoms, and another division would give other shares.", "zero_of_the_shifts": "The blank only adds HfO₂ to HfO₂, which should shift nothing, yet its vacuum step lies 0.26 ± 0.05 V from that of the stack with no layer, for an unknown cause. So the zero of these shifts is unsure by about that much, and those from the blank were mostly more negative than the measured ones.", "threshold_shift_of_all_cells_V": {"mean": -0.268, "standard_error": 0.067, "cells": 127, "mean_from_the_stack_with_no_layer": -0.002}, "r2SCAN": {"vacuum_step_hafnia_less_silica_eV": -0.744, "slab_gap_eV": 1.627, "highest_filled_state_shares": {"O": 0.93, "Si": 0.0, "Hf": 0.05, "Mo": 0.0, "Ti": 0.01}, "lowest_empty_state_shares": {"O": 0.38, "Si": 0.01, "Hf": 0.0, "Mo": 0.51, "Ti": 0.1}, "threshold_shift_V": -1.259, "largest_force_left_eV_per_angstrom": 0.092, "dopants": {"Mo": {"effective_coordination_number": 4.13, "oxygen_bond_angstrom": 1.802, "share_of_its_oxygens_on_Si": 0.17, "share_of_its_oxygens_on_Hf": 0.44}, "Ti": {"effective_coordination_number": 4.69, "oxygen_bond_angstrom": 1.898, "share_of_its_oxygens_on_Si": 0.3, "share_of_its_oxygens_on_Hf": 0.55}}, "Si_O_Si_bridges": 42, "oxygens_on_one_Si": 12, "O_O_bonds": 0}, "structure_from_the_learned_potentials": {"cell_angstrom": [10.5, 10.5, 31.0], "elements": "O O Si O Si Si Si O O O O Si O O O O O O O Si O Si O Si O Si Si O O Si O Si O O O O O Si O O Si O Si Si O O Si O O O O Si Si O O O Si O Si O O O O O O O O Si O Si Si O Hf O O Hf O Hf O O Hf O Hf O O O O O Hf Hf O O Hf O O O O Hf O O Hf O O O O O O O Hf Hf O O O O Hf O Hf O Hf Hf O O Hf Hf Hf O O Hf O O Hf O Hf O O O O Hf O Hf O O O O O O O O O O Mo O Mo O O O Ti O Ti O O Ti O O O O Mo Mo O O O Ti", "tags": "0111000110110110100101010110110110111100010001011111101100011000100111012211111112222121122112112121121111221221212222211222112122222111221121211111111111111111111111111111", "positions_angstrom": [[1.367, 3.552, 9.462], [1.259, 3.503, 11.984], [7.617, 6.057, 10.86], [5.358, 0.832, 10.669], [2.68, 0.043, 7.667], [1.785, 3.06, 7.966], [7.221, 2.867, 6.351], [3.33, 6.742, 15.265], [8.079, 0.713, 11.266], [1.906, 1.447, 7.899], [5.371, 7.365, 13.317], [5.657, 8.01, 11.872], [5.672, 4.278, 9.054], [2.004, 8.165, 13.521], [3.781, 1.416, 12.969], [3.459, 10.0, 9.013], [4.719, 3.264, 11.409], [0.466, 3.497, 7.041], [2.461, 7.602, 8.993], [10.236, 0.773, 16.826], [6.526, 1.433, 5.95], [1.879, 6.89, 14.508], [8.234, 2.994, 7.703], [6.741, 10.452, 10.786], [9.153, 5.465, 6.973], [8.874, 5.344, 13.574], [7.718, 1.994, 12.185], [6.089, 9.77, 7.184], [2.882, 1.815, 10.56], [2.785, 1.515, 14.247], [8.081, 5.749, 9.292], [0.662, 10.251, 10.995], [0.376, 1.319, 10.702], [5.876, 3.805, 6.564], [0.686, 7.231, 15.533], [10.492, 9.676, 12.408], [7.048, 7.563, 11.081], [1.454, 2.549, 10.718], [10.291, 7.312, 8.286], [7.688, 7.738, 7.762], [4.943, 3.433, 7.875], [8.181, 9.487, 14.257], [8.811, 6.591, 8.094], [9.366, 3.856, 6.821], [3.839, 0.305, 6.52], [4.207, 8.166, 11.108], [5.399, 0.698, 6.916], [2.192, 10.006, 11.604], [7.79, 4.4, 14.328], [7.295, 3.108, 11.091], [1.913, 5.538, 13.622], [1.216, 4.079, 13.486], [5.944, 3.924, 10.638], [5.242, 8.067, 8.974], [6.198, 5.37, 11.244], [0.087, 9.203, 19.684], [3.756, 8.474, 9.545], [8.5, 3.417, 5.432], [6.584, 8.789, 8.351], [6.256, 9.538, 12.111], [10.205, 4.438, 13.915], [1.533, 9.385, 7.371], [3.312, 3.668, 7.664], [7.314, 9.8, 9.4], [2.195, 8.568, 17.547], [0.505, 9.265, 9.764], [5.182, 1.82, 8.106], [1.526, 9.61, 13.049], [8.751, 2.183, 13.387], [4.218, 1.723, 11.445], [1.046, 8.33, 8.55], [10.384, 9.824, 16.04], [8.454, 9.711, 24.034], [4.956, 0.647, 25.561], [1.485, 7.003, 21.503], [3.231, 8.18, 21.427], [6.87, 6.286, 20.533], [3.178, 1.589, 17.473], [10.19, 4.183, 19.97], [6.746, 0.809, 20.068], [10.214, 2.776, 21.478], [10.201, 5.579, 23.753], [1.449, 4.46, 24.038], [3.204, 0.323, 23.75], [3.202, 5.571, 23.743], [9.375, 6.49, 20.934], [10.204, 0.328, 23.742], [8.477, 5.495, 18.387], [1.413, 5.504, 20.165], [6.703, 7.047, 25.135], [1.451, 0.645, 25.562], [9.675, 2.08, 15.962], [4.787, 0.312, 20.032], [1.449, 3.088, 25.512], [9.118, 0.464, 17.956], [3.118, 4.376, 19.944], [4.948, 3.089, 25.516], [4.859, 5.616, 20.339], [3.201, 3.045, 23.556], [4.943, 9.611, 21.884], [6.826, 2.543, 21.459], [8.45, 5.899, 25.568], [4.9, 8.021, 16.915], [1.381, 9.532, 21.934], [6.958, 3.395, 16.624], [1.429, 4.207, 21.897], [10.202, 8.302, 23.555], [6.702, 8.3, 23.552], [6.618, 8.291, 21.166], [10.203, 7.049, 25.14], [4.952, 5.898, 25.557], [4.873, 1.762, 21.514], [10.204, 3.052, 23.554], [1.553, 1.663, 21.869], [3.203, 7.044, 25.131], [3.202, 8.297, 23.547], [10.204, 1.796, 25.136], [6.704, 0.328, 23.744], [6.703, 1.794, 25.14], [3.189, 2.928, 21.424], [8.443, 4.059, 21.918], [8.454, 0.646, 25.562], [1.452, 9.711, 24.034], [3.203, 1.794, 25.14], [10.217, 8.194, 21.455], [4.923, 4.248, 21.84], [8.452, 8.341, 25.508], [0.28, 8.188, 17.87], [4.952, 8.339, 25.505], [8.454, 3.087, 25.51], [4.952, 4.456, 24.037], [6.703, 5.575, 23.746], [8.453, 4.463, 24.04], [7.061, 3.745, 19.826], [8.518, 9.331, 21.928], [3.328, 6.939, 19.652], [1.455, 8.339, 25.506], [4.954, 9.71, 24.034], [7.883, 8.765, 19.678], [8.63, 0.076, 19.846], [1.455, 5.898, 25.564], [8.564, 1.547, 21.545], [6.698, 3.049, 23.559], [3.999, 3.538, 16.726], [0.636, 6.478, 18.64], [1.24, 1.189, 17.362], [2.895, 1.552, 19.763], [5.07, 2.257, 18.628], [3.599, 1.237, 15.586], [6.408, 1.418, 13.049], [8.385, 5.152, 20.016], [1.723, 0.294, 14.105], [5.038, 7.365, 15.246], [8.995, 7.805, 16.852], [7.119, 1.135, 15.51], [4.173, 10.448, 18.0], [9.494, 8.2, 15.269], [10.471, 1.253, 20.038], [8.244, 2.764, 15.12], [8.716, 5.548, 11.94], [2.919, 9.588, 19.999], [3.784, 8.584, 18.348], [6.033, 6.076, 15.586], [5.295, 8.769, 19.633], [5.426, 5.28, 18.355], [1.973, 2.935, 14.361], [5.52, 3.666, 17.616], [6.749, 10.474, 14.242], [5.482, 9.411, 14.839], [8.909, 6.84, 14.159], [4.859, 7.033, 21.74], [1.485, 0.388, 20.514]]}, "structure_after_r2SCAN": {"cell_angstrom": [10.5, 10.5, 31.0], "elements": "O O Si O Si Si Si O O O O Si O O O O O O O Si O Si O Si O Si Si O O Si O Si O O O O O Si O O Si O Si Si O O Si O O O O Si Si O O O Si O Si O O O O O O O O Si O Si Si O Hf O O Hf O Hf O O Hf O Hf O O O O O Hf Hf O O Hf O O O O Hf O O Hf O O O O O O O Hf Hf O O O O Hf O Hf O Hf Hf O O Hf Hf Hf O O Hf O O Hf O Hf O O O O Hf O Hf O O O O O O O O O O Mo O Mo O O O Ti O Ti O O Ti O O O O Mo Mo O O O Ti", "tags": "0111000110110110100101010110110110111100010001011111101100011000100111012211111112222121122112112121121111221221212222211222112122222111221121211111111111111111111111111111", "positions_angstrom": [[1.367, 3.552, 9.462], [1.435, 3.608, 11.967], [7.681, 6.123, 10.868], [5.451, 0.906, 10.621], [2.68, 0.043, 7.667], [1.785, 3.06, 7.966], [7.221, 2.867, 6.351], [3.588, 6.828, 15.313], [8.18, 0.771, 11.202], [1.906, 1.447, 7.899], [5.491, 7.477, 13.32], [5.72, 8.106, 11.864], [5.672, 4.278, 9.054], [2.4, 8.349, 13.542], [3.933, 1.456, 12.924], [3.459, 10.0, 9.013], [4.835, 3.324, 11.433], [0.466, 3.497, 7.041], [2.461, 7.602, 8.993], [10.563, 1.032, 16.763], [6.526, 1.433, 5.95], [2.18, 7.057, 14.502], [8.234, 2.994, 7.703], [6.817, 10.521, 10.768], [9.153, 5.465, 6.973], [9.083, 5.516, 13.545], [7.866, 2.083, 12.11], [6.089, 9.77, 7.184], [2.993, 1.906, 10.517], [2.978, 1.661, 14.219], [8.081, 5.749, 9.292], [0.767, 10.248, 11.001], [0.492, 1.334, 10.761], [5.876, 3.805, 6.564], [0.98, 7.47, 15.492], [10.706, 9.667, 12.458], [7.09, 7.622, 11.059], [1.548, 2.59, 10.738], [10.291, 7.312, 8.286], [7.688, 7.738, 7.762], [4.943, 3.433, 7.875], [8.378, 9.645, 14.212], [8.811, 6.591, 8.094], [9.366, 3.856, 6.821], [3.839, 0.305, 6.52], [4.257, 8.215, 11.109], [5.399, 0.698, 6.916], [2.332, 10.06, 11.528], [7.999, 4.559, 14.278], [7.412, 3.174, 11.003], [2.117, 5.716, 13.589], [1.434, 4.243, 13.451], [6.034, 3.975, 10.622], [5.242, 8.067, 8.974], [6.284, 5.407, 11.257], [0.474, 9.484, 19.612], [3.756, 8.474, 9.545], [8.5, 3.417, 5.432], [6.584, 8.789, 8.351], [6.336, 9.628, 12.094], [10.412, 4.594, 13.851], [1.533, 9.385, 7.371], [3.312, 3.668, 7.664], [7.314, 9.8, 9.4], [2.548, 8.909, 17.504], [0.505, 9.265, 9.764], [5.182, 1.82, 8.106], [1.772, 9.725, 13.036], [8.924, 2.317, 13.279], [4.326, 1.794, 11.408], [1.046, 8.33, 8.55], [10.671, 10.045, 16.044], [8.875, 10.064, 23.98], [5.377, 1.0, 25.508], [1.918, 7.349, 21.422], [3.663, 8.525, 21.383], [7.312, 6.641, 20.469], [3.516, 1.867, 17.416], [10.594, 4.485, 19.916], [7.149, 1.16, 20.047], [10.625, 3.102, 21.44], [10.622, 5.932, 23.699], [1.87, 4.813, 23.984], [3.625, 0.676, 23.696], [3.623, 5.924, 23.69], [9.854, 6.824, 20.804], [10.625, 0.681, 23.688], [8.892, 5.735, 18.32], [1.794, 5.834, 20.11], [7.124, 7.4, 25.081], [1.872, 0.998, 25.509], [9.982, 2.275, 15.819], [5.208, 0.658, 19.958], [1.87, 3.44, 25.459], [9.469, 0.828, 17.933], [3.526, 4.74, 19.908], [5.369, 3.442, 25.462], [5.296, 5.953, 20.274], [3.622, 3.398, 23.502], [5.358, 9.956, 21.824], [7.214, 2.889, 21.423], [8.871, 6.252, 25.515], [5.208, 8.212, 16.903], [1.792, 9.872, 21.882], [7.354, 3.588, 16.607], [1.83, 4.547, 21.84], [10.623, 8.655, 23.502], [7.123, 8.653, 23.498], [7.026, 8.634, 21.106], [10.624, 7.402, 25.087], [5.374, 6.25, 25.504], [5.255, 2.1, 21.449], [10.625, 3.405, 23.501], [1.981, 2.003, 21.827], [3.624, 7.397, 25.077], [3.624, 8.649, 23.494], [10.625, 2.148, 25.082], [7.125, 0.681, 23.691], [7.124, 2.146, 25.086], [3.596, 3.279, 21.37], [8.854, 4.416, 21.844], [8.875, 0.998, 25.508], [1.874, 10.063, 23.98], [3.624, 2.147, 25.087], [10.649, 8.524, 21.411], [5.358, 4.585, 21.774], [8.873, 8.694, 25.454], [0.649, 8.469, 17.813], [5.373, 8.692, 25.452], [8.876, 3.44, 25.456], [5.373, 4.809, 23.984], [7.124, 5.928, 23.692], [8.874, 4.815, 23.986], [7.433, 4.084, 19.774], [8.946, 9.664, 21.855], [3.772, 7.3, 19.583], [1.876, 8.692, 25.453], [5.375, 10.063, 23.98], [8.261, 9.115, 19.611], [9.022, 0.412, 19.828], [1.876, 6.251, 25.51], [8.96, 1.901, 21.524], [7.119, 3.402, 23.505], [4.398, 3.742, 16.67], [1.09, 6.752, 18.518], [1.567, 1.48, 17.271], [3.262, 1.912, 19.677], [5.473, 2.548, 18.614], [3.844, 1.415, 15.525], [6.569, 1.526, 12.995], [8.798, 5.468, 19.966], [1.891, 0.463, 14.043], [5.286, 7.517, 15.256], [9.31, 8.017, 16.814], [7.358, 1.307, 15.459], [4.555, 10.764, 17.938], [9.764, 8.396, 15.232], [10.87, 1.559, 20.023], [8.498, 2.929, 15.05], [8.836, 5.695, 11.916], [3.319, 9.928, 19.954], [4.135, 8.894, 18.326], [6.347, 6.273, 15.569], [5.688, 9.122, 19.572], [5.814, 5.556, 18.277], [2.215, 3.112, 14.32], [5.913, 3.926, 17.579], [6.945, 10.623, 14.223], [5.68, 9.558, 14.832], [9.175, 7.005, 14.132], [5.286, 7.366, 21.675], [1.904, 0.726, 20.476]]}, "run_times": ["melt and quench of 2 cells with the learned potential PET-MAD, 64 runs (172 atoms): 2,129 to 6,232 s each on 4 vCPUs (AMD EPYC, Intel Xeon).", "r²SCAN relaxation, 128 runs (172 atoms): 163 to 1,168 s each on 16 vCPUs (AMD EPYC, Intel Xeon).", "HSE06 single point, 4 runs (172 atoms): 788 to 1,011 s each on 16 vCPUs (AMD EPYC)."]}